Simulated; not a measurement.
{"formula": "Mn3Ge2", "space_group": "R-3m", "property": "altermagnetism and spin splitting", "method": {"name": "r²SCAN", "program": "dft", "known_error": "Its classing of a given order agreed with a second analysis for all 137 antiferromagnets in our tests, so it is as sure as the calculated order and structure."}, "notes": ["The remaining notes are on the crystal's structure and ground state.", "r²SCAN can give a metal moments that are too large, or that the real one lacks, and can choose the wrong order.", "r²SCAN's large moments on Mn made several metals' volumes over 5% too large in our tests."], "caution": "The crystal's structure or ground state is in some doubt; see the notes after the results.", "structure": {"cell": {"a": 5.215, "c": 19.206}, "sites": [["Mn", "18h", 0.1647, 0.8353, 0.4399], ["Ge", "6c", 0, 0, 0.1153], ["Ge", "6c", 0, 0, 0.332]], "relaxed_in": "r²SCAN", "starting_structure": "a calculated one from the Open Quantum Materials Database"}, "values": {"is_altermagnet": false, "largest_spin_moment_within_a_sphere_μB": 3.21, "best_other_order_less_best_altermagnet_meV_per_magnetic_atom": -109}, "ground_state": {"method": "r²SCAN", "program": "dft", "energy_above_hull_meV_per_atom": 64, "magnetic_order": "antiferromagnetic"}, "notes_on_the_results": {"notes": ["In the calculated order, spins are opposed in 2/3 of the Mn–Mn pairs at 2.58 Å and in none at 2.64 Å. The real crystal's pattern can be another.", "It isn't an altermagnet, since a translation takes one spin's atoms to the other's, which makes the two spins' bands the same at every k-point. Of the orders that were searched, the best altermagnet lies 109 meV per Mn higher. That compares the best order of each sort on the structure and k-points of the search's rougher runs, and so leaves out what each gains by relaxing.", "The remaining notes are on the crystal's structure and ground state.", "In its magnetic order, a distortion strains the crystal by up to 1.6% and shifts atoms by up to 0.06 Å, which is averaged out in the structure that is given."]}}